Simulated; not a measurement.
{"formula": "TiAuIn", "space_group": "F-43m", "property": "band gap under pressure", "method": {"name": "r²SCAN, from cells of slightly less and more volume with the shape and atoms relaxed, at 0 K", "program": "dft", "known_error": "In our tests of r²SCAN on nine mostly stiff crystals without moments, the gap's dE/d ln V was on average 1.0 eV from the measured one and its dE/dP 7 meV per GPa, though a soft crystal's error per GPa can be many times that."}, "notes": ["The slopes leave out spin–orbit coupling, which can change them.", "The remaining notes are on the crystal's structure and ground state.", "In an intermetallic compound, boride, carbide or silicide of a transition metal, the gap in r²SCAN can be too wide as well as too narrow."], "caution": "Some of these results are doubtful; see the notes after them.", "values": {"gap_slope_with_pressure_meV_per_GPa": 5.5, "gap_slope_with_log_volume_eV": -0.64, "least_direct_gap_slope_with_log_volume_eV": -1.28, "hydrostatic_bulk_modulus_GPa": 118}, "structure": {"cell": {"a": 6.29}, "sites": [["Ti", "4a", 0, 0, 0], ["Au", "4c", 0.25, 0.25, 0.25], ["In", "4b", 0.5, 0.5, 0.5]], "relaxed_in": "r²SCAN", "starting_structure": "a calculated one from the Alexandria database"}, "ground_state": {"method": "r²SCAN", "program": "dft", "energy_above_hull_meV_per_atom": 4, "band_gap_eV": 0.54, "band_gap_with_spin_orbit_eV": 0.46, "magnetic_order": "none"}, "notes_on_the_results": {"notes": ["With 2% less and more volume (steps of 0.02 in ln V), and the shape and atoms relaxed, the pressure changes by +2.47 and −2.25 GPa, which is a bulk modulus of 118 GPa.", "The r²SCAN gap changes by +13 meV when squeezed and by −13 meV when stretched, so dE/d ln V is −0.64 eV and dE/dP is 5.5 meV per GPa.", "The least direct gap changes by +25 meV when squeezed and by −26 meV when stretched, so its dE/d ln V is −1.28 eV and its dE/dP is 10.9 meV per GPa.", "A slope of under 1 eV in the volume is within the method's error, so even its sign is unsure.", "The remaining notes are on the crystal's structure and ground state.", "Learned potentials relaxed some other structures of this formula and put them higher, and DFT didn't calculate them, so one may still be lower."]}, "run_times": {"this_property": ["r²SCAN relaxation in a fixed cell, 3 runs (3 atoms, 9×9×9 k-mesh, 1 step): 6 to 7 s each on 4 vCPUs (AMD EPYC), summing to 19 s.", "r²SCAN single point with band energies, 3 runs (3 atoms, 7×7×7 k-mesh, bands at 33 k-points): 6 to 7 s each on 4 vCPUs (AMD EPYC), summing to 19 s.", "Together these used 2.5 vCPU-minutes."]}}